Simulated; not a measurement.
{"material": "amorphous SiO₂/largely crystalline HfO₂ with an oxide layer of 75% Ac and 25% Lu", "family": "dipole layers between amorphous silica and largely crystalline hafnia", "design": {"dopant": "Ac", "codopant": "Lu", "share": 25}, "added_cations_1e14_per_cm2": {"Ac": 5.44, "Lu": 1.81}, "method": "Learned potentials made this structure. NEP89 quenched the two films, and PET-MAD relaxed them, and then, with every mass set to 25 u, melted the middle of the stack at 5000 K, held it at 3200 K for 4.5 ps, cooled it to 1400 K in 9 ps and then to 100 K, and relaxed it. r²SCAN at 500 eV (PAW, Γ point, dipole correction) then relaxed it for up to 12 steps, towards 0.12 eV/Å. Atoms tagged 0 stayed where the potentials put them, and those tagged 2 moved as one body. The undoped stacks' and crystalline oxides' values were calculated beforehand in the DFT code, with the same PAW files. A threshold shift is the vacuum step of a blank, which is the same stack with a layer of HfO₂, less this stack's.", "check_against_measurements": "This method missed its check: for six elements, differences between mean shifts were 0.32 V off, where 0.25 was allowed and predicting no change gives 0.44. That supports a large change's direction, and not its size. The other quantities are unchecked. No measured shift was compared for Ac. No measured shift was compared for Lu.", "limits": "There is no silicon channel, gate metal or fixed charge, and the layer was put at the interface by hand. The potentials have no explicit long-range electrostatics. PET-MAD's energies favour large dipoles more than r²SCAN's do, so it probably exaggerates differences between layers. The slab's free faces can set its gap. The melt's height is fixed by an assumed volume for each oxide, which the added thickness mostly repeats.", "note": "This is one small glass. Its step scatters from glass to glass by 0.6 to 1.2 V, depending on the layer, so only the mean of many is a prediction. A state's shares are as the DFT code divides it among the atoms, and another division would give other shares.", "zero_of_the_shifts": "The blank only adds HfO₂ to HfO₂, which should shift nothing, yet its vacuum step lies 0.26 ± 0.05 V from that of the stack with no layer, for an unknown cause. So the zero of these shifts is unsure by about that much, and those from the blank were mostly more negative than the measured ones.", "threshold_shift_of_all_cells_V": {"mean": -0.499, "standard_error": 0.071, "cells": 128, "mean_from_the_stack_with_no_layer": -0.234}, "r2SCAN": {"vacuum_step_hafnia_less_silica_eV": -1.553, "slab_gap_eV": 3.898, "highest_filled_state_shares": {"O": 0.87, "Si": 0.0, "Hf": 0.02, "Ac": 0.01, "Lu": 0.09}, "lowest_empty_state_shares": {"O": 0.46, "Si": 0.0, "Hf": 0.53, "Ac": 0.0, "Lu": 0.0}, "threshold_shift_V": 0.008, "largest_force_left_eV_per_angstrom": 0.117, "dopants": {"Ac": {"effective_coordination_number": 5.64, "oxygen_bond_angstrom": 2.573, "share_of_its_oxygens_on_Si": 0.38, "share_of_its_oxygens_on_Hf": 0.66}, "Lu": {"effective_coordination_number": 5.07, "oxygen_bond_angstrom": 2.175, "share_of_its_oxygens_on_Si": 0.5, "share_of_its_oxygens_on_Hf": 0.7}}, "Si_O_Si_bridges": 43, "oxygens_on_one_Si": 13, "O_O_bonds": 0}, "structure_from_the_learned_potentials": {"cell_angstrom": [10.5, 10.5, 30.0], "elements": "O Si Si Si O O O Si O O O O O O O Si O O Si Si O O Si O O Si O O Si O Si O Si O Si O O O Si O O O O O Si Si O O O Si O O O O Si O O Si O O O O O Si O Si O Si Si Si O O O O O Hf O Hf O O Hf Hf Hf Hf Hf O O O Hf O O O O Hf O Hf O O O O O O O O O O O O O Hf O Hf Hf O Hf Hf O O O O Hf Hf O O O Hf O O Hf O Hf Hf Hf O O O Hf O O O O Hf O O O O Ac O O O Ac Lu O Ac O Ac O Ac O Ac O Lu O O", "tags": "11101010011010101100010010001110100001111110111101101010100001010011101011112111111121212122222122121222122212212221111121112221112222112212212111111111111111111111", "positions_angstrom": [[4.631, 10.384, 13.304], [7.423, 8.933, 10.549], [2.233, 7.858, 11.849], [6.634, 8.382, 7.614], [6.141, 6.211, 18.401], [3.826, 2.789, 8.929], [8.519, 10.091, 10.952], [9.465, 2.589, 8.382], [0.504, 2.255, 7.918], [2.346, 1.151, 13.545], [1.311, 8.108, 10.524], [0.215, 10.23, 7.875], [6.239, 9.098, 11.649], [9.564, 5.928, 6.194], [6.526, 3.283, 10.943], [0.152, 10.073, 6.24], [3.462, 3.89, 18.132], [4.377, 5.073, 10.609], [8.408, 1.641, 5.945], [4.251, 2.934, 7.389], [5.741, 6.997, 7.616], [4.633, 2.448, 14.053], [5.97, 5.375, 7.537], [7.142, 5.053, 6.473], [6.667, 5.786, 11.554], [5.689, 0.572, 6.207], [8.088, 7.968, 7.071], [10.138, 7.206, 8.505], [8.144, 3.044, 11.202], [2.451, 6.167, 11.896], [5.982, 4.76, 10.507], [8.391, 1.663, 7.58], [2.961, 2.312, 10.274], [6.766, 9.087, 9.056], [2.854, 0.858, 6.253], [1.548, 0.157, 5.581], [4.211, 0.313, 5.537], [1.719, 1.265, 9.995], [0.528, 6.84, 9.806], [4.996, 5.091, 16.481], [7.182, 3.339, 15.852], [1.553, 8.152, 13.254], [2.247, 3.672, 10.876], [4.683, 4.481, 7.09], [0.75, 1.459, 13.75], [4.967, 8.911, 12.629], [8.127, 7.49, 10.616], [9.071, 2.501, 9.956], [3.076, 2.492, 6.328], [4.748, 5.047, 18.323], [1.826, 5.839, 9.428], [6.43, 4.784, 8.973], [10.5, 0.774, 12.464], [9.149, 4.119, 7.985], [8.456, 6.15, 11.574], [2.651, 0.53, 7.863], [3.692, 8.516, 11.688], [9.586, 7.378, 6.971], [9.504, 0.503, 5.546], [8.792, 3.213, 5.546], [6.974, 1.133, 5.356], [3.885, 1.747, 11.486], [6.045, 9.573, 6.701], [3.906, 1.354, 13.092], [5.433, 1.809, 7.244], [8.686, 4.574, 6.491], [8.171, 1.886, 12.31], [8.901, 0.43, 12.32], [2.741, 5.187, 10.603], [1.196, 0.878, 8.497], [8.716, 4.443, 11.768], [10.424, 8.464, 6.074], [6.585, 1.14, 19.318], [7.552, 4.971, 20.437], [1.237, 2.5, 20.975], [9.741, 6.739, 16.971], [10.117, 1.211, 22.828], [7.448, 9.834, 18.003], [4.856, 7.369, 21.056], [2.724, 7.596, 16.11], [3.104, 3.308, 20.17], [3.106, 6.716, 20.23], [10.147, 1.365, 20.247], [6.656, 10.372, 20.865], [6.617, 4.99, 24.217], [4.62, 5.005, 20.058], [4.869, 8.942, 24.582], [4.87, 2.615, 21.048], [4.869, 7.574, 23.111], [1.374, 7.573, 21.025], [3.113, 3.739, 22.631], [6.617, 6.458, 22.822], [10.121, 3.739, 22.634], [10.117, 4.988, 24.22], [3.115, 1.21, 22.826], [7.165, 4.951, 17.001], [4.864, 3.692, 24.582], [1.37, 8.938, 24.583], [3.645, 6.457, 18.275], [10.116, 6.458, 22.827], [4.829, 10.4, 21.232], [1.369, 3.692, 24.594], [1.366, 0.881, 24.644], [8.367, 0.885, 24.642], [7.764, 0.838, 16.757], [8.364, 6.136, 24.641], [6.624, 3.737, 22.634], [4.868, 0.883, 24.636], [3.14, 1.395, 19.455], [4.868, 2.324, 23.11], [6.625, 8.987, 22.628], [3.83, 8.713, 17.351], [1.366, 7.573, 23.108], [1.366, 6.135, 24.641], [8.368, 7.575, 23.109], [6.617, 6.774, 20.278], [10.137, 6.145, 10.967], [10.138, 2.357, 18.625], [8.5, 7.476, 20.977], [2.836, 5.096, 14.467], [10.117, 10.235, 24.214], [2.988, 10.321, 20.556], [0.901, 10.24, 20.444], [2.948, 10.184, 16.534], [3.119, 6.459, 22.826], [6.62, 10.238, 24.213], [10.119, 8.988, 22.627], [8.895, 10.155, 19.805], [6.597, 3.202, 20.294], [8.903, 4.953, 17.975], [1.366, 2.326, 23.118], [8.369, 2.328, 23.115], [3.116, 10.235, 24.213], [8.372, 3.693, 24.592], [5.661, 9.579, 17.055], [6.606, 8.799, 19.644], [3.116, 4.987, 24.218], [6.621, 1.209, 22.823], [10.356, 7.856, 15.438], [4.869, 6.135, 24.644], [8.371, 8.942, 24.584], [10.173, 8.562, 20.361], [3.116, 8.987, 22.626], [8.097, 6.14, 15.76], [10.385, 7.265, 18.847], [0.522, 5.285, 16.254], [5.411, 1.768, 16.649], [8.72, 6.658, 13.099], [5.335, 7.795, 13.75], [1.949, 5.052, 20.162], [7.74, 8.279, 14.605], [2.609, 5.483, 16.517], [6.009, 3.68, 18.386], [0.47, 5.536, 13.683], [8.382, 8.364, 17.204], [9.494, 2.409, 16.266], [3.184, 8.771, 19.305], [4.98, 5.013, 13.932], [8.412, 10.185, 13.63], [10.035, 4.899, 20.226], [0.349, 0.62, 15.109], [1.489, 9.19, 15.138], [0.317, 2.995, 14.052], [8.38, 2.269, 20.983]]}, "structure_after_r2SCAN": {"cell_angstrom": [10.5, 10.5, 30.0], "elements": "O Si Si Si O O O Si O O O O O O O Si O O Si Si O O Si O O Si O O Si O Si O Si O Si O O O Si O O O O O Si Si O O O Si O O O O Si O O Si O O O O O Si O Si O Si Si Si O O O O O Hf O Hf O O Hf Hf Hf Hf Hf O O O Hf O O O O Hf O Hf O O O O O O O O O O O O O Hf O Hf Hf O Hf Hf O O O O Hf Hf O O O Hf O O Hf O Hf Hf Hf O O O Hf O O O O Hf O O O O Ac O O O Ac Lu O Ac O Ac O Ac O Ac O Lu O O", "tags": "11101010011010101100010010001110100001111110111101101010100001010011101011112111111121212122222122121222122212212221111121112221112222112212212111111111111111111111", "positions_angstrom": [[4.568, 10.167, 13.193], [7.385, 8.747, 10.524], [2.178, 7.72, 11.791], [6.634, 8.382, 7.614], [5.798, 5.632, 18.229], [3.826, 2.789, 8.929], [8.473, 9.868, 10.962], [9.465, 2.589, 8.382], [0.504, 2.255, 7.918], [2.301, 1.013, 13.3], [1.241, 7.962, 10.487], [0.215, 10.23, 7.875], [6.228, 8.814, 11.664], [9.564, 5.928, 6.194], [6.52, 3.163, 10.859], [0.152, 10.073, 6.24], [3.123, 3.288, 17.926], [4.366, 4.963, 10.612], [8.408, 1.641, 5.945], [4.251, 2.934, 7.389], [5.741, 6.997, 7.616], [4.574, 2.189, 13.956], [5.97, 5.375, 7.537], [7.142, 5.053, 6.473], [6.653, 5.647, 11.545], [5.689, 0.572, 6.207], [8.088, 7.968, 7.071], [10.138, 7.206, 8.505], [8.123, 2.906, 11.179], [2.413, 6.04, 11.861], [5.97, 4.649, 10.486], [8.391, 1.663, 7.58], [2.978, 2.229, 10.25], [6.766, 9.087, 9.056], [2.854, 0.858, 6.253], [1.548, 0.157, 5.581], [4.211, 0.313, 5.537], [1.709, 1.217, 9.996], [0.504, 6.698, 9.756], [4.671, 4.54, 16.317], [6.979, 2.858, 15.656], [1.516, 8.056, 13.178], [2.261, 3.566, 10.901], [4.683, 4.481, 7.09], [0.712, 1.135, 13.618], [4.872, 8.68, 12.539], [8.05, 7.287, 10.436], [9.1, 2.445, 9.944], [3.076, 2.492, 6.328], [4.424, 4.43, 18.135], [1.816, 5.703, 9.38], [6.43, 4.784, 8.973], [10.446, 0.477, 12.334], [9.149, 4.119, 7.985], [8.408, 6.017, 11.479], [2.651, 0.53, 7.863], [3.636, 8.36, 11.529], [9.586, 7.378, 6.971], [9.504, 0.503, 5.546], [8.792, 3.213, 5.546], [6.974, 1.133, 5.356], [3.964, 1.597, 11.364], [6.045, 9.573, 6.701], [3.874, 1.143, 12.948], [5.433, 1.809, 7.244], [8.686, 4.574, 6.491], [8.122, 1.701, 12.221], [8.835, 0.232, 12.302], [2.729, 5.078, 10.571], [1.196, 0.878, 8.497], [8.688, 4.289, 11.807], [10.424, 8.464, 6.074], [6.149, 0.539, 19.168], [7.148, 4.35, 20.253], [0.81, 1.867, 20.803], [9.394, 6.229, 16.782], [9.651, 0.578, 22.634], [7.103, 9.329, 17.862], [4.405, 6.73, 20.871], [2.533, 7.058, 15.946], [2.69, 2.665, 19.929], [2.66, 6.12, 20.039], [9.688, 0.759, 20.086], [6.14, 9.739, 20.677], [6.151, 4.357, 24.022], [4.32, 4.342, 19.869], [4.402, 8.309, 24.387], [4.418, 1.969, 20.85], [4.403, 6.941, 22.916], [0.92, 6.939, 20.846], [2.647, 3.106, 22.436], [6.151, 5.825, 22.628], [9.654, 3.106, 22.439], [9.651, 4.355, 24.025], [2.649, 0.577, 22.631], [6.842, 4.451, 16.774], [4.398, 3.06, 24.387], [0.904, 8.306, 24.388], [3.314, 5.841, 18.136], [9.65, 5.825, 22.632], [4.324, 9.776, 21.071], [0.903, 3.059, 24.399], [0.9, 0.248, 24.449], [7.901, 0.252, 24.448], [7.454, 0.304, 16.612], [7.897, 5.504, 24.446], [6.158, 3.104, 22.439], [4.402, 0.25, 24.441], [2.648, 0.769, 19.233], [4.402, 1.691, 22.915], [6.158, 8.354, 22.433], [3.602, 8.129, 17.218], [0.9, 6.94, 22.914], [0.9, 5.502, 24.446], [7.902, 6.942, 22.914], [6.187, 6.144, 20.109], [10.071, 5.926, 10.823], [9.714, 1.797, 18.503], [8.06, 6.865, 20.786], [2.577, 4.655, 14.3], [9.651, 9.602, 24.019], [2.502, 9.707, 20.332], [0.44, 9.615, 20.288], [2.739, 9.646, 16.498], [2.653, 5.826, 22.632], [6.153, 9.606, 24.018], [9.653, 8.355, 22.432], [8.458, 9.559, 19.656], [6.147, 2.605, 20.083], [8.576, 4.434, 17.729], [0.9, 1.693, 22.923], [7.903, 1.695, 22.921], [2.65, 9.602, 24.018], [7.906, 3.06, 24.398], [5.412, 8.972, 16.823], [6.151, 8.187, 19.457], [2.65, 4.355, 24.023], [6.155, 0.577, 22.628], [10.114, 7.419, 15.341], [4.403, 5.502, 24.449], [7.904, 8.309, 24.389], [9.722, 7.94, 20.154], [2.65, 8.354, 22.431], [7.675, 5.776, 15.592], [10.049, 6.641, 18.675], [0.216, 4.821, 16.051], [5.158, 1.267, 16.311], [8.718, 6.607, 12.948], [5.134, 7.538, 13.648], [1.58, 4.421, 19.934], [7.597, 8.075, 14.517], [2.303, 4.93, 16.343], [5.688, 3.092, 18.147], [0.272, 5.118, 13.491], [8.181, 7.936, 17.111], [9.246, 1.9, 16.051], [2.758, 8.157, 19.116], [4.749, 4.829, 13.786], [8.329, 10.101, 13.668], [9.626, 4.267, 19.994], [0.404, 0.257, 14.966], [1.268, 8.734, 15.12], [0.147, 2.622, 13.94], [7.936, 1.672, 20.809]]}, "run_times": ["melt and quench of 2 cells with the learned potential PET-MAD, 64 runs (164 atoms): 3,224 to 7,169 s each on 4 vCPUs (AMD EPYC, Intel Xeon).", "r²SCAN relaxation, 128 runs (164 atoms): 343 to 2,541 s each on 16 vCPUs (AMD EPYC, Intel Xeon).", "HSE06 single point, 4 runs (164 atoms): 760 to 2,092 s each on 16 vCPUs (AMD EPYC, Intel Xeon)."]}